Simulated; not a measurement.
{"formula": "PdGaSi", "space_group": "F-43m", "property": "relaxed structure and formation energy", "method": {"name": "r²SCAN", "program": "dft", "known_error": "On alloys and other crystals with few anions or none in our tests, it missed measured formation enthalpies by 0.05 eV per atom and volumes by 1.5% on average. Its competing phases and elements may have used any of our builds. Put on one zero, their energies agreed within 0.13 meV per atom in nine of ten, but about one magnetic run in fifty ended in another state."}, "notes": ["A learned potential took the relaxation's first steps, and DFT finished it. No distortion of lower symmetry was looked for, except any that an order of spins or orbitals brings, so the crystal may be unstable against one.", "The hull is built from a list of measured and predicted phases of these elements, in the same method. Most of those were relaxed by a learned potential and then loosely by DFT, which in a few left the potential's cell as it was.", "In our tests the cohesive energies of 22 transition metals missed by 0.4 eV per atom on average, and a compound carries its elements' errors in proportion.", "The states at the Fermi level are averaged over about 0.1 eV.", "The formation energy is relative to fcc Pd (ferromagnetic in r²SCAN, unlike the real metal; the moments lower that metal by about 10 meV per Pd atom), α-Ga and diamond Si.", "Our list of phases has no other structure of this formula, so none was compared."], "values": {"formation_energy_eV_per_atom": -0.315, "energy_above_hull_meV_per_atom": 122, "cohesive_energy_eV_per_atom": 4.18, "band_gap_eV": 0.0, "states_at_fermi_level_per_eV_per_atom": 0.28, "unenhanced_sommerfeld_coefficient_mJ_per_K2_per_mol_of_atoms": 0.67, "density_g_per_cm3": 6.83, "volume_Å3_per_atom": 16.55, "magnetic_order": "none", "dimensions_of_bonding": 3, "is_polar": false, "nearest_neighbours_Å": {"Pd–Ga": 2.53, "Pd–Si": 2.53}, "neighbours": {"Pd": "4 Ga at 2.53 Å and 4 Si at 2.53 Å", "Ga": "4 Pd at 2.53 Å and 6 Si at 2.92 Å", "Si": "4 Pd at 2.53 Å and 6 Ga at 2.92 Å"}, "lowest_mixture_of_other_formulas": [{"formula": "PdGa", "space_group": "P2_13", "share_of_atoms": 0.667, "formation_energy_eV_per_atom": -0.656, "structure_is_from": "the Materials Project"}, {"formula": "Si", "share_of_atoms": 0.333}], "energy_above_that_mixture_meV_per_atom": 122}, "structure": {"cell": {"a": 5.834}, "sites": [["Pd", "4a", 0, 0, 0], ["Ga", "4c", 0.25, 0.25, 0.25], ["Si", "4d", 0.75, 0.75, 0.75]], "relaxed_in": "r²SCAN", "before_relaxation": {"source": "a calculated one from the Open Quantum Materials Database", "space_group": "F-43m", "cell": {"a": 5.897}, "sites": [["Pd", "4a", 0, 0, 0], ["Ga", "4c", 0.25, 0.25, 0.25], ["Si", "4d", 0.75, 0.75, 0.75]]}}, "notes_on_the_results": {"notes": ["No lower state came from starting with parallel spins."]}, "run_times": {"relaxation_and_ground_state": ["The learned potential PET-MAD, first guess at the structure, which DFT may not use (3 atoms): 13 s on 4 vCPUs (AMD EPYC).", "r²SCAN single point, 4 runs (3 atoms): from 5 s (9×9×9 k-mesh, light settings) to 11 s (6×6×6 k-mesh, spin-polarised) on 4 vCPUs (Intel Xeon), summing to 31 s.", "r²SCAN relaxation, 2 runs (3 atoms): 9 s (9×9×9 k-mesh, 5 steps) and 19 s (16×16×16 k-mesh, 4 steps) on 4 vCPUs (Intel Xeon).", "r²SCAN single point with band energies (3 atoms, 1,024 k-points, bands at 145 k-points): 11 s on 4 vCPUs (Intel Xeon).", "Together these used 5.5 vCPU-minutes."]}}